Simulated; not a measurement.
{"formula": "Na2O", "space_group": "Fm-3m", "property": "relaxed structure and ground state", "method": {"name": "MS2", "program": "VASP 6.6.1", "in_general": "The crystal is relaxed with density functional theory in VASP, a plane-wave PAW code, using MS2, a meta-GGA functional, with spin. DFT starts from a learned potential's guess (PET-MAD or PET-OMat) where that lies near the starting structure, and from the starting structure too where the guess goes far. A few collinear magnetic orders are tried wherever a moment survives, and the relaxation keeps the starting symmetry unless such an order lowers it. All this is at 0 K, for perfectly ordered crystals, without zero-point energy, spin–orbit coupling, a Hubbard U or long-range dispersion forces. VASP gives the energies, forces and stresses, and our own optimiser moves the atoms and the cell, with the stress corrected for the finite cutoff. In our tests, runs on one structure settled in states up to 0.17 eV per atom apart, and volumes were up to 8% too small."}, "values": {"volume_Å3_per_atom": 13.8, "density_g_per_cm3": 2.49, "formation_energy_eV_per_atom": -1.231, "band_gap_eV": 2.26, "least_direct_gap_eV": 2.27, "magnetic_order": "none"}, "structure": {"cell": {"a": 5.491}, "sites": [["Na", "8c", 0.25, 0.25, 0.25], ["O", "4a", 0, 0, 0]], "relaxed_in": "MS2", "starting_structure": "a measured one from the Crystallography Open Database", "before_relaxation": {"space_group": "Fm-3m", "cell": {"a": 5.55}, "sites": [["Na", "8c", 0.25, 0.25, 0.25], ["O", "4a", 0, 0, 0]]}}, "measured": ["Measured at an unlisted temperature: a = 5.550 Å (Zintl et al., Zeitschrift für Elektrochemie und angewandte physikalische Chemie 40, 588, 1934; COD 1010876). Cells that old were often given in kX units, and so may be 0.2% too short. The relaxed volume is 3.2% smaller."], "notes_on_the_results": {"notes": ["Relaxed Na₂O: space group Fm-3m, 3 atoms in the primitive cell, 13.80 Å³ per atom, 2.49 g/cm³", "Neighbours: Na has 4 O at 2.38 Å [NaO₄ tetrahedron]. O has 8 Na at 2.38 Å [ONa₈ cube]. The shortest Na–Na distance is 2.75 Å.", "Formation energy: −1.231 eV per atom, from bcc Na (space group Im-3m) and O₂ molecules.", "Magnetism: no moments survive from a start with parallel spins.", "Band gap (MS2): 2.26 eV, indirect, from a point near k = (0.25, 0.25, 0) to Γ. The least direct gap is 2.27 eV, at Γ. Here k is in the reciprocal axes of the conventional cell."]}, "run_times": {"this_calculation": ["VASP, MS2 single point, 2 runs (3 atoms): 18 s (8×8×8 k-mesh) and 27 s (5×5×5 k-mesh, spin-polarised, light settings) on 4 vCPUs.", "The learned potential PET-OMat, finite-difference Hessian to precondition DFT's relaxation (3 atoms): 12 s on 4 vCPUs (AMD EPYC).", "VASP, MS2 relaxation (3 atoms, 5×5×5 k-mesh, 3 steps): 52 s on 4 vCPUs (AMD EPYC).", "VASP, MS2 single point with band energies (3 atoms, 6×6×6 k-mesh, bands at 82 k-points): 54 s on 4 vCPUs (Intel Xeon).", "Together these used 11 vCPU-minutes."]}}